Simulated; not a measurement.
{"material": "amorphous Si₄₂C₄₁H₁₇ at 1.916 g/cm³", "nominal_atomic_percent": {"C": 41.0, "H": 17.0, "Si": 42.0}, "how_its_cells_were_made": "Learned potentials (NEPs) cooled 6 melts of about 117 atoms (starting temperature 3200 to 3600 K) at 7 to 120 K/ps, at the stated density. Of several coolings of each, the amorphous one of lowest energy was annealed by the learned potential PET-MAD. The amorphous ones were 6 from the NEP fitted to PBEsol. VASP, in r²SCAN+rVV10 without spin, then relaxed each glass's atoms at 0 K. Springs hindered gas molecules from forming while it was hot. The density is an input. So fast a quench leaves far more dangling bonds than a real film has, and the composition may really crystallise or unmix.", "cell": "Number 3 of 6. One cell's values scatter about the glass's.", "atoms_in_the_cell": {"C": 48, "H": 20, "Si": 49}, "structure": {"method": "A learned potential's quench, last relaxed in r²SCAN+rVV10 by our DFT code.", "cubic_cell_side_angstrom": 11.958, "positions_angstrom": {"C": [[6.25, 4.74, 8.35], [3.24, 9.13, 1.42], [2.01, 10.79, 6.65], [8.74, 6.13, 7.02], [7.98, 9.61, 1.67], [9.88, 10.96, 3.79], [1.7, 4.69, 3.18], [3.71, 6.43, 8.0], [11.75, 9.36, 5.35], [4.32, 2.94, 4.17], [0.89, 4.91, 8.14], [3.5, 3.41, 8.71], [8.87, 9.36, 6.53], [3.99, 8.58, 5.32], [0.74, 1.59, 8.2], [1.31, 7.61, 3.23], [9.98, 8.17, 3.61], [6.74, 10.94, 8.11], [6.8, 1.18, 4.03], [6.78, 7.72, 3.63], [8.51, 0.69, 6.1], [5.24, 11.0, 11.65], [6.62, 10.4, 5.05], [5.54, 5.67, 5.52], [3.79, 0.27, 8.87], [8.95, 5.33, 4.34], [11.71, 6.31, 5.54], [1.6, 10.7, 3.47], [7.25, 6.87, 2.32], [5.44, 1.73, 6.83], [7.73, 3.44, 6.13], [5.69, 10.73, 2.44], [1.51, 7.95, 7.64], [2.21, 1.7, 2.17], [2.59, 4.65, 5.9], [3.97, 9.22, 8.43], [5.94, 1.67, 9.63], [3.92, 11.94, 4.41], [6.32, 7.99, 7.35], [4.36, 6.46, 2.68], [10.68, 3.66, 6.42], [6.89, 4.05, 3.18], [2.63, 1.66, 6.49], [5.71, 8.05, 0.19], [0.03, 3.46, 5.53], [9.62, 2.3, 3.99], [3.46, 8.91, 9.9], [0.0, 0.56, 5.2]], "H": [[11.04, 6.96, 8.13], [5.85, 4.94, 0.77], [11.7, 10.13, 8.01], [0.12, 1.18, 8.99], [1.14, 1.65, 1.95], [0.72, 4.98, 9.22], [2.72, 1.91, 1.22], [8.85, 3.85, 8.63], [2.7, 9.62, 10.25], [1.87, 6.51, 10.2], [6.28, 5.04, 9.41], [3.73, 1.36, 11.42], [8.45, 7.52, 11.84], [6.94, 1.85, 10.03], [10.8, 9.77, 1.4], [7.5, 11.12, 8.9], [3.46, 3.69, 9.77], [5.42, 2.14, 1.77], [9.44, 4.05, 1.79], [7.51, 0.36, 0.86]], "Si": [[6.8, 11.01, 1.0], [5.32, 3.04, 8.39], [4.19, 10.71, 1.34], [6.1, 5.43, 2.15], [4.12, 1.5, 5.5], [9.9, 9.44, 5.08], [2.83, 0.04, 2.8], [1.94, 9.12, 2.6], [0.95, 5.05, 4.86], [3.26, 7.99, 7.02], [2.42, 6.24, 2.86], [8.84, 3.88, 3.14], [4.68, 0.56, 10.58], [5.14, 9.22, 10.87], [3.55, 10.8, 7.71], [5.08, 7.2, 4.33], [6.85, 9.53, 3.28], [8.76, 0.59, 4.19], [2.7, 1.76, 8.33], [7.41, 7.98, 0.85], [7.96, 4.57, 7.66], [11.83, 10.95, 4.32], [4.44, 7.83, 1.36], [4.21, 4.51, 5.11], [2.88, 10.44, 4.99], [2.5, 3.05, 3.39], [9.29, 2.46, 5.92], [2.62, 7.41, 9.26], [11.76, 7.78, 4.32], [5.41, 9.5, 6.12], [5.71, 11.65, 4.01], [2.74, 4.86, 7.74], [8.59, 6.97, 3.58], [5.48, 6.24, 7.42], [8.12, 7.81, 6.98], [1.18, 0.52, 6.58], [0.1, 3.31, 7.58], [11.37, 2.04, 4.51], [0.66, 9.52, 7.01], [10.02, 5.48, 5.87], [6.96, 1.77, 5.85], [5.61, 0.49, 8.2], [7.83, 10.87, 6.51], [5.88, 2.53, 3.14], [7.21, 4.76, 4.93], [9.69, 9.67, 2.41], [0.29, 6.57, 7.36], [1.86, 2.94, 5.56], [5.87, 9.28, 8.64]]}}, "density": {"method": "It's an input.", "g_per_cm3": 1.92}, "pressure": {"method": "The static pressure at that density, in r²SCAN+rVV10 by our DFT code.", "known_error": "It was within 1.5 GPa of VASP's in 19 films. It depends on the quench, and isn't a prediction of a deposited film's stress.", "gpa": -2.3}, "thermal_conductivity": {"method": "Calculated by the harmonic theory of Allen and Feldman, in r²SCAN+rVV10 without spin, by our plane-wave PAW DFT code. That relaxed the cell's atoms again at its volume, to 0.003 eV/Å, and found its force constants by perturbation theory, at 500 eV and the k-point (¼, ¼, ¼). They were interpolated to 4×4×4 wavevectors, with the long-ranged forces of the Born charges. A mode's diffusivity sums its couplings to the others by the heat flux, and we gave that sum's delta function a Gaussian's standard deviation of 1.7 meV, which is four spacings of the lower half of the modes. The modes have Bose–Einstein statistics, and the structure is frozen at every temperature. Anharmonicity, the long free paths of sound waves, any electrons' heat and a film's interfaces are left out.", "known_error": "It failed its check, and can read far too low. For 17 films of silicon nitride, silicon and carbon at room temperature, it gave a median 0.7 of the measured value, and 0.4 to 1.0 for eight in ten. It told them apart no better than one constant does. Hydrogenated silicon came out at a third of the measured value, and a bulk diamond-like carbon at under a tenth. Three carbon films read 0.8 to 1.5 at room temperature, and 0.4 to 0.9 at 100 K.", "cautions": ["Some of these results are doubtful; see the notes after them."], "at_300_k_w_per_m_k": 0.771, "along_x_y_and_z_at_300_k_w_per_m_k": [0.81, 1.13, 0.368], "by_temperature_w_per_m_k": {"100 K": 0.347, "150 K": 0.512, "200 K": 0.628, "250 K": 0.711, "300 K": 0.771, "400 K": 0.848, "500 K": 0.893, "600 K": 0.921}, "notes_on_the_results": {"cautions": ["In this cell, halving or doubling the Gaussian changes the value at 300 K by 10%.", "In this cell, halving or doubling the Gaussian changes the value at 100 K by 23%."]}}, "dielectric_response": {"method": "Perturbation theory in r²SCAN+rVV10 by our DFT code, on a shifted 2×2×2 mesh, with the ions' part from the harmonic modes at Γ. One soft mode can dominate that part in a cell.", "known_error": "These weren't checked against measurements, and defect levels in a quenched cell's gap can inflate them. In 16 cells the electronic constant was a median 7% above that of a method in VASP, and the static one 11%.", "electronic_dielectric_constant": 4.94, "static_dielectric_constant": 7.04, "mean_born_charges_e": {"C": -2.15, "H": -0.27, "Si": 2.21}}, "notes_on_the_results": {"remarks": ["The cells that count have small voids, as 4% of their volume lies over 2.5 Å from any atom."]}, "run_times": ["r²SCAN+rVV10 relaxation, perturbation theory with a field and Allen–Feldman sums in our DFT code (117 atoms): 1,805 s on 16 vCPUs (AMD EPYC)."]}